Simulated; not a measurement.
{"formula": "NbCrNi", "space_group": "Amm2", "property": "orbital make-up of the electronic states", "method": {"name": "r²SCAN, with Löwdin's projections of the states", "program": "our DFT code", "known_error": "In our tests on 61 crystals, our DFT code and VASP agreed within 0.05 eV on a centre and 1 point on a share nine times in ten, but another choice of orbitals often changes a share by 10 to 60% of itself, and typically moves a centre by 0.1 eV, or by 0.3 for an early metal's d and 0.7 for a metal's p."}, "notes": ["Our DFT code projects the states on free atoms' orbitals, made orthogonal by Löwdin's method, and our own script averages over energy, so counts and shares are approximate.", "A shell's centre is the mean energy of the middle 80% of its filled states, over all its element's atoms, and its marks are the means around their 10% and 90% points. Its count includes its share of the bonds, so a formally empty shell has one too.", "Energies are from the Fermi level, and states are counted down to −12 eV, or −17 for Nb 4d and Cr 3d. A shell may have gaps between its marks, so its centre is a mean and needn't be a level. Weight in a distant band can pull a mark far out, and the centre too.", "Densities of states are of both spins, and are converged to about 5%, except beside narrow peaks and in dips. Those at the Fermi level are averaged over about 0.1 eV, so beside a steep edge they take in its tail.", "The rest of the states lies in shells that aren't named, such as most elements' outer s, or in no orbital, as between the atoms. Most metals' empty p shells aren't projected on, so their neighbours' counts and shares take in part of that weight.", "The remaining notes are on the crystal's structure and ground state.", "r²SCAN puts the magnetic metals Cr, Fe and Co too low in energy beside many of their compounds, so one that has been made can seem unstable, most of all where that element is among its competing phases.", "r²SCAN can give a metal moments that are too large, or that the real one lacks, and can choose the wrong order."], "caution": "The crystal's structure or ground state is in some doubt; see the notes after the results.", "structure": {"cell": {"a": 7.982, "b": 4.821, "c": 8.485}, "sites": [["Nb", "4c", 0.1884, 0, 0], ["Nb", "4c", 0.3163, 0, 0.3305], ["Cr", "4c", 0.2571, 0, 0.6628], ["Cr", "4d", 0, 0.2556, 0.7516], ["Ni", "2a", 0, 0, 0.4984], ["Ni", "2b", 0.5, 0, 0.834], ["Ni", "4e", 0.5, 0.2447, 0.079]], "relaxed_in": "r²SCAN", "starting_structure": "a calculated one from the Materials Project"}, "values": {"filled_shells": {"Nb 4d": {"electrons_per_atom": 4.3, "centre_eV": -2.26, "lower_mark_eV": -4.4, "upper_mark_eV": -0.4}, "Cr 3d": {"electrons_per_atom": 5.1, "centre_eV": -2.15, "lower_mark_eV": -4.0, "upper_mark_eV": -0.6}, "Ni 3d": {"electrons_per_atom": 8.7, "centre_eV": -2.47, "lower_mark_eV": -3.9, "upper_mark_eV": -0.9}}, "states_at_the_fermi_level_per_eV_per_atom": 0.96, "mean_states_per_eV_per_atom_in_ranges_from_the_fermi_level": {"−1.5 to 0 eV": 1.22, "−0.3 to 0 eV": 1.0, "0 to 0.3 eV": 0.86, "0 to 1.5 eV": 0.98}, "shares_at_the_fermi_level_percent": {"Nb 4d": 38, "Cr 3d": 26, "Ni 3d": 24, "the rest": 11}, "states_at_the_fermi_level_per_eV_per_atom_of_its_element": {"Nb 4d": 1.1, "Cr 3d": 0.75, "Ni 3d": 0.69}}, "ground_state": {"method": "r²SCAN", "program": "our DFT code", "energy_above_hull_meV_per_atom": 120, "magnetic_order": "ferrimagnetic", "kind_of_order_is_decided_in_this_method": false}, "notes_on_the_results": {"notes": ["Within 1.5 eV of the Fermi level the density of states, per eV and atom and averaged over about 0.1 eV, is highest (1.51) at −1.25 eV. Within 1.5 eV of the Fermi level it is lowest (0.84) at +0.15 eV.", "The remaining notes are on the crystal's structure and ground state.", "The magnetic order is undecided, since the lowest states are too close to rank with confidence.", "In its magnetic order, a distortion shifts atoms by up to 0.07 Å, which is averaged out in the structure that is given."]}, "run_times": {"this_property": ["Our DFT code, r²SCAN single point with density of states (12 atoms, 405 k-points, 2,304-point k-mesh for the density of states, spin-polarised): 6.1 min on 16 vCPUs (AMD EPYC)."]}}